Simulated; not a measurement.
{"reaction": "Fe(C6H6)(cod) → Fe(cod) + C6H6", "what": "Loss of C6H6 from (benzene)(1,5-cyclooctadiene)iron as a neutral molecule, in the gas", "ligands": {"C6H6": "benzene", "cod": "1,5-cyclooctadiene"}, "about": "Each species is calculated as one uncharged molecule in vacuum, in its lowest form found, whatever its form in a real solid, liquid or vapour. Molecules are chosen to fill series, and some have never been made.", "series": ["Loss of C6H6 from Fe(C6H6)Z (Z neutral) as a neutral molecule, in the gas"], "method": {"program": "The DFT code, in Gaussian basis sets, with all electrons and scalar relativity (X2C).", "structures": "Shapes, conformers and spins were searched with the learned potential OrbMol-v2. The lowest few of each spin were then relaxed in PBE0-D3(BJ), which also gave the harmonic vibrations. That used x2c-TZVPPall on C and H, and the energies' basis on other atoms.", "energies": "Single points on those structures, each with a search for lower electronic states, in x2c-TZVPPall (quadruple zeta from K on) with added diffuse functions, and with no counterpoise correction. Open shells are unrestricted, and so is a singlet where that lowers it. Each species has the spin that is lowest in ωB97M-V, which is the main method. ωB97M(2) is a double hybrid. Its second-order term can fail badly for a partly filled d shell, above all in the first row.", "CCSD(T)": "On restricted Hartree–Fock orbitals, in x2c-TZVPPall, plus MP2's change on going to x2c-QZVPPall with added diffuse functions. Hf to Hg instead have cc-pwCVTZ-PP and cc-pwCVQZ-PP, with core potentials. The valence is correlated, with any shells just under it, and the rest is frozen. It isn't extrapolated to a complete basis.", "thermal_terms": "An ideal gas at 1 bar, of rigid rotors with PBE0-D3(BJ)'s unscaled harmonic vibrations. The entropy of modes under about 100 cm⁻¹ is damped by Grimme's formula. Only one conformer counts, so entropies and free energies of floppy molecules are rough. All the methods share these terms, and the spin–orbit shift.", "charges_and_bond_orders": "Intrinsic charges and spin populations come from the DFT code's own form of intrinsic atomic orbitals, and bond orders are Wiberg–Mayer indices in similar orbitals.", "spin_orbit_coupling": "Only degenerate radicals' first-order lowering is counted, from their PBE0 orbitals, or for a free atom from the DFT code's built-in PBE atom."}, "check_against_measurements": "This reaction counts as unchecked, as the check had too few cases like it. On 25 measured binding enthalpies of neutral ligands (mostly CO on transition metals, and amines and ethers on group 13), ωB97M-V is off by a mean of 13 kJ/mol (12%), and misses the marks that were set beforehand.", "check_of_the_search": "Of 139 random reactions that were searched again, with 2.5 times the effort and other random starts, 0 of 263 species and 2 of 32 saddles came out over 4 kJ/mol lower. The largest fall in a barrier was 41 kJ/mol (13%). The reaction enthalpies moved by a mean of 0.1 kJ/mol (0.04%). That leaves out 1 whose repeat hadn't ended.", "doubts": ["Some of these results are doubtful; see the notes after them."], "products_less_reactants": {"enthalpy_at_298_K_kJ_per_mol": {"ωB97M-V": 170.0, "PBE0-D3(BJ)": 144.7, "r²SCAN-D4": 199.5, "ωB97M(2)": 427.8, "CCSD(T)": 259.8}, "agreement": "The 5 values agree on its sign. They span 283 kJ/mol, or 166% of ωB97M-V's.", "its_parts_kJ_per_mol": {"ωB97M-V electronic energy": 183.2, "spin–orbit shift": 0.0, "PBE0-D3(BJ) zero-point energy": -16.3, "heating to 298 K": 3.1}, "PBE0-D3(BJ)_entropy_at_298_K_J_per_mol_K": 202, "ωB97M-V_Gibbs_energy_at_1_bar_kJ_per_mol": {"298 K": 110, "500 K": 68, "700 K": 27}, "D3(BJ)_dispersion's_part_of_PBE0's_value_kJ_per_mol": 24.2}, "the_broken_bond_in_PBE0-D3(BJ)": {"ligand": "C6H6", "binds": "by 6 of its 6 possible donor atoms", "distances_Å": {"Fe–C": [2.066, 2.067, 2.091, 2.091, 2.092, 2.092]}, "sum_of_those_bonds'_orders": 1.72, "ligand's_intrinsic_charge_e": -0.22, "ligand's_Bader_charge_e": -0.23, "electronic_energy_to_part_the_unrelaxed_fragments_kJ_per_mol": 196, "their_relaxation_afterwards_kJ_per_mol": {"the rest": -28, "the ligand": -10}}, "ceilings_on_the_rate": {"method": "A rough ceiling, as no path was searched: the equilibrium constant, times the rate at which the two products would rejoin if every collision of hard spheres 5 Å across did so, and at most kT/h. A barrier to rejoining, a change of spin or the need to line up makes the real rate lower, perhaps by powers of ten. It's the forward rate alone, in the high-pressure limit, so a small molecule at a reactor's pressure can be far slower, and a surface far faster. The rates aren't checked against measurements, and an error of 10 kJ/mol changes one 8-fold at 300 °C. The methods share their entropies, whose error can be tenfold too, and isn't in the spread.", "200 °C": {"log10_of_the_rate_per_s": {"ωB97M-V": 1.6, "PBE0-D3(BJ)": 4.4, "r²SCAN-D4": -1.6, "ωB97M(2)": -26.8, "CCSD(T)": -8.3}, "spread_across_methods_in_powers_of_ten": 31.3, "in_ωB97M-V": {"set_by": "the products' parting", "ΔH_kJ_per_mol": 169, "log10_of_the_prefactor_of_exp(−ΔH/RT)_per_s": 20.3}}, "300 °C": {"log10_of_the_rate_per_s": {"ωB97M-V": 4.9, "PBE0-D3(BJ)": 7.2, "r²SCAN-D4": 2.2, "ωB97M(2)": -18.6, "CCSD(T)": -3.3}, "spread_across_methods_in_powers_of_ten": 25.8, "in_ωB97M-V": {"set_by": "the products' parting", "ΔH_kJ_per_mol": 168, "log10_of_the_prefactor_of_exp(−ΔH/RT)_per_s": 20.2}}, "400 °C": {"log10_of_the_rate_per_s": {"ωB97M-V": 7.2, "PBE0-D3(BJ)": 9.1, "r²SCAN-D4": 4.9, "ωB97M(2)": -12.8, "CCSD(T)": 0.2}, "spread_across_methods_in_powers_of_ten": 22.0, "in_ωB97M-V": {"set_by": "the products' parting", "ΔH_kJ_per_mol": 167, "log10_of_the_prefactor_of_exp(−ΔH/RT)_per_s": 20.1}}}, "species": [{"species": "Fe(C6H6)(cod)", "name": "(benzene)(1,5-cyclooctadiene)iron", "formula": "C14H18Fe", "spin": "singlet", "spins_tried": ["singlet", "triplet"], "starts_relaxed": {"by the learned potential": 38, "by DFT, until clearly higher": 3}, "in_PBE0-D3(BJ)": {"bonds_to_the_centre": [{"ligand": "C6H6", "count": 1, "binds": "by 6 of its 6 possible donor atoms", "distances_Å": {"Fe–C": [2.066, 2.067, 2.091, 2.091, 2.092, 2.092]}, "sum_of_those_bonds'_orders": 1.72, "ligand's_intrinsic_charge_e": -0.22}, {"ligand": "cod", "count": 1, "binds": "by 4 of its 4 possible donor atoms", "distances_Å": {"Fe–C": [2.037, 2.037, 2.045, 2.045]}, "sum_of_those_bonds'_orders": 2.02, "ligand's_intrinsic_charge_e": -0.5}], "angles_degrees": {"C6H6–Fe–cod": [180]}, "centre's_charge_e": {"intrinsic": 0.71, "Bader": 0.72}, "dipole_moment_D": 1.51, "highest_filled_level_eV": -5.18, "orbital_gap_eV": 4.92, "zero_point_energy_kJ_per_mol": 752.2, "entropy_at_298_K_J_per_mol_K": 446, "strongest_harmonic_infrared_bands_[cm⁻¹,km/mol]": [[885, 60], [2995, 163], [3056, 134], [3088, 56], [3138, 95]], "atoms_Å": "Fe 0.000 0.000 0.000; C -1.296 -0.851 1.405; C -0.090 -1.558 1.391; C 1.121 -0.847 1.515; C 1.138 0.554 1.666; C -0.068 1.263 1.665; C -1.278 0.553 1.527; H -2.234 -1.366 1.244; H -0.079 -2.628 1.233; H 2.059 -1.375 1.395; H 2.082 1.081 1.704; H -0.073 2.343 1.714; H -2.204 1.104 1.416; C 0.110 -1.266 -2.733; C -1.355 -0.938 -2.469; C -1.490 0.099 -1.386; C -0.794 1.320 -1.346; C 0.156 1.766 -2.438; C 1.590 1.379 -2.093; C 1.625 0.152 -1.219; C 0.939 -1.046 -1.484; H 0.210 -2.303 -3.062; H 0.505 -0.657 -3.550; H -1.871 -0.625 -3.387; H -1.866 -1.842 -2.127; H -2.456 0.082 -0.886; H -1.276 2.130 -0.805; H 0.080 2.847 -2.571; H -0.147 1.328 -3.392; H 2.055 2.196 -1.534; H 2.200 1.242 -2.996; H 2.535 0.064 -0.631; H 1.372 -1.949 -1.063"}}, {"species": "Fe(cod)", "name": "(1,5-cyclooctadiene)iron", "formula": "C8H12Fe", "spin": "triplet", "⟨S²⟩_in_ωB97M-V": 2.513, "spins_tried": ["singlet", "triplet", "quintet"], "electronic_energies_of_other_low_spins_over_this_one_kJ_per_mol": {"quintet": {"ωB97M-V": 31.7, "PBE0-D3(BJ)": 22.6, "r²SCAN-D4": 37.5, "ωB97M(2)": 50.0}, "broken-symmetry singlet (a mixture of spins, with ⟨S²⟩ = 0.81 in ωB97M-V)": {"ωB97M-V": 61.5, "PBE0-D3(BJ)": 67.1, "r²SCAN-D4": 53.9, "ωB97M(2)": -7.8}}, "starts_relaxed": {"by the learned potential": 126, "by DFT, until clearly higher": 5}, "in_PBE0-D3(BJ)": {"bonds_to_the_centre": [{"ligand": "cod", "count": 1, "binds": "by 4 of its 4 possible donor atoms", "distances_Å": {"Fe–C": [2.005, 2.005, 2.013, 2.013]}, "sum_of_those_bonds'_orders": 1.99, "ligand's_intrinsic_charge_e": -0.8}], "centre's_charge_e": {"intrinsic": 0.8, "Bader": 0.7}, "centre's_intrinsic_spin_population": 2.77, "dipole_moment_D": 1.31, "highest_filled_level_eV": -4.57, "orbital_gap_eV": 3.23, "zero_point_energy_kJ_per_mol": 470.8, "entropy_at_298_K_J_per_mol_K": 380, "strongest_harmonic_infrared_bands_[cm⁻¹,km/mol]": [[2991, 126], [3055, 97], [3087, 24], [3102, 60], [3117, 78]], "atoms_Å": "Fe 0.000 0.000 0.000; C 1.726 -1.809 1.323; C 1.450 -0.701 2.366; C 0.343 0.255 1.967; C 0.591 1.457 1.244; C 1.958 1.893 0.766; C 2.750 0.796 0.016; C 1.873 -0.204 -0.711; C 1.421 -1.411 -0.104; H 1.106 -2.678 1.561; H 2.766 -2.149 1.426; H 1.201 -1.173 3.319; H 2.364 -0.130 2.549; H -0.556 0.239 2.583; H -0.129 2.264 1.383; H 1.815 2.744 0.095; H 2.568 2.271 1.599; H 3.425 1.278 -0.695; H 3.394 0.261 0.718; H 1.940 -0.207 -1.798; H 1.200 -2.240 -0.778"}}, {"species": "C6H6", "name": "benzene", "formula": "C6H6", "smiles": "c1ccccc1", "spin": "singlet"}], "notes_on_the_results": {"doubts": ["ωB97M-V's reaction energy is 90 kJ/mol below CCSD(T)'s 273 (both electronic), so the main value is unsure.", "The reaction energy by ωB97M(2) lies 228 kJ/mol outside the range of ωB97M-V, PBE0-D3(BJ) and r²SCAN-D4. Either side may be wrong, as where one determinant describes a species badly.", "In ωB97M-V, Fe(cod) is a mixture of spins (⟨S²⟩ is 2.51, against 2.00 for a pure triplet), and its energy isn't corrected for that.", "The methods disagree on the spin of Fe(cod): the broken-symmetry singlet (a mixture of spins, with ⟨S²⟩ = 0.81 in ωB97M-V) is lower in ωB97M(2). Every value is for the triplet.", "CCSD(T) is unsure for Fe(cod), whose T1 diagnostic is 0.065."]}, "run_times": ["search over shapes, conformers and spins, with the learned potential OrbMol-v2, 3 runs (12 to 33 atoms): 19 to 412 s each on 4 vCPUs (AMD EPYC, Intel Xeon).", "PBE0-D3(BJ) relaxations and vibrations, in the DFT code (33 atoms): 1,556 s on 16 vCPUs (AMD EPYC).", "single points in four functionals, with PBE0's charges and bond orders, in the DFT code (33 atoms): 1,148 s on 16 vCPUs (AMD EPYC).", "PBE0-D3(BJ) relaxations and vibrations, in the DFT code (21 atoms): 1,960 s on 8 vCPUs (AMD EPYC).", "single points in four functionals, with PBE0's charges and bond orders, in the DFT code, 3 runs (21 atoms): 942 to 1,153 s each on 8 vCPUs (AMD EPYC).", "PBE0-D3(BJ) relaxations and vibrations, in the DFT code (12 atoms): 37 s on 4 vCPUs (AMD EPYC).", "single points in four functionals, with PBE0's charges and bond orders, in the DFT code (12 atoms): 59 s on 4 vCPUs (AMD EPYC).", "CCSD(T) in a triple-zeta basis, and MP2 in a quadruple-zeta one, in the DFT code, 2 runs (21 to 33 atoms): 201 to 228 s each on one H200.", "CCSD(T) in a triple-zeta basis, and MP2 in a quadruple-zeta one, in the DFT code (12 atoms): 21 s on 16 vCPUs (AMD EPYC).", "PBE0-D3(BJ) single points of the two unrelaxed fragments, in the DFT code (21 atoms): 39 s on 8 vCPUs (AMD EPYC)."]}